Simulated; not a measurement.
{"formula": "NbCrGe", "space_group": "Pnma", "property": "plasma frequency and Fermi velocity", "method": {"name": "r²SCAN", "program": "The DFT code and BoltzTraP2 26.3.1", "known_error": "In our tests on 28 metals, its plasma frequencies missed the measured ones by 13% in the median and were mostly too high, most of all in the magnets Fe and FeSn, at 1.7 and 2.6 times the measured."}, "notes": ["BoltzTraP2 interpolated the bands from 196 irreducible k-points. The sums over the Fermi surface are at 300 K, without spin–orbit coupling. The plasma frequency is Drude's, unscreened. All electrons are taken to have one mean free path λ, which isn't calculated. Correlations that make electrons heavier are left out.", "These are the figures of the magnetic order that is given, and can change much with that order.", "The remaining notes are on the crystal's structure and ground state.", "r²SCAN can give a metal moments that are too large, or that the real one lacks, and can choose the wrong order.", "r²SCAN's large moments on Cr made several metals' volumes over 5% too large in our tests."], "values": {"plasma_frequency_eV": 1.5, "rms_fermi_velocity_1e5_m_per_s": 2.43, "resistivity_times_mean_free_path_1e-16_ohm_m2": 54.8, "lowest_plasma_frequency_eV": 1.38, "highest_plasma_frequency_eV": 1.66, "resistivity_times_mean_free_path_along_best_axis_1e-16_ohm_m2": 46.8, "resistivity_times_mean_free_path_along_worst_axis_1e-16_ohm_m2": 62.4}, "structure": {"cell": {"a": 6.4, "b": 3.755, "c": 7.74}, "sites": [["Nb", "4c", 0.0358, 0.25, 0.1738], ["Cr", "4c", 0.1364, 0.25, 0.5553], ["Ge", "4c", 0.2551, 0.25, 0.8641]], "relaxed_in": "r²SCAN", "starting_structure": "a calculated one from the Alexandria database"}, "ground_state": {"method": "r²SCAN", "program": "dft", "energy_above_hull_meV_per_atom": 0, "magnetic_order": "antiferromagnetic"}, "notes_on_the_results": {"notes": ["The plasma frequency is 1.66 eV along a, 1.44 along b and 1.38 along c, with a root mean square of 1.50. On their own k-mesh, these sums have 0.23 states per eV and atom at the Fermi level.", "The resistivity times λ is 46.8 × 10⁻¹⁶ Ω m² along a, 57.6 along b and 62.4 along c, with a harmonic mean of 54.8."]}, "run_times": {"this_property": ["r²SCAN single point with band energies, 3 runs (12 atoms, 480 k-points, spin-polarised): from 42 s (bands at 84 k-points) to 2.1 min (bands at 320 k-points) on 16 vCPUs (Intel Xeon), summing to 4.0 min.", "BoltzTraP2, band interpolation and Boltzmann transport, 2 runs (12 atoms, 10 bands): 4 s (84 irreducible k-points) and 4 s (196 irreducible k-points) on 4 vCPUs (Intel Xeon).", "Together these used 64 vCPU-minutes."]}}